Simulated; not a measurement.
{"series": "Responses to fields and strains: GaN with 4 X on cation sites and 4 Si on cation sites, in a cell of 48 formula units, as a film at 0% strain", "what_changes": "the element X", "about": "These values are gathered from the members' own records, and the series may have further members that aren't given here. A pair of members is compared in the methods that have both. The methods disagree on it if two put it in opposite orders, each by more than any stated margin, and it's otherwise too close to tell if one is within that margin. Signs are counted likewise. A percentage is null where the mean size is within the margin. Agreement between methods doesn't show that they're right.", "quantities": [{"quantity": "the wurtzite phase's static permittivity along c", "methods_and_checks": ["DFT, for one domain at 0 K, from structures that the learned potential PET-MAD proposed. Each functional has its own relaxations. Against measurements, the static permittivity of stress-free cells in r²SCAN+rVV10 had errors of +0 to +1% (2 values) in GaN."], "members": [{"member": "Mg", "r²SCAN+rVV10": 10.59, "r²SCAN": 10.69, "PBEsol": 11.27, "LDA": 10.81}, {"member": "Ca", "r²SCAN+rVV10": 11.01, "r²SCAN": 11.1, "PBEsol": 11.7, "LDA": 11.25}, {"member": "Zn", "r²SCAN+rVV10": 10.88, "r²SCAN": 10.99, "PBEsol": 11.59, "LDA": 11.09}], "agreement": {"margin": 0.05, "all methods": {"on_each_member's_sign": {"agree": 3, "disagree": 0}, "on_each_pair's_order": {"agree": 3, "disagree": 0}}, "r²SCAN against r²SCAN+rVV10": {"on_each_member's_sign": {"agree": 3, "disagree": 0}, "on_each_pair's_order": {"agree": 3, "disagree": 0}, "mean_difference": 0.1, "mean_absolute_difference_as_percent_of_the_mean_size": 0.9, "mean_absolute_difference_in_changes_between_members_as_percent_of_their_mean_size": 4.8}, "PBEsol against r²SCAN+rVV10": {"on_each_member's_sign": {"agree": 3, "disagree": 0}, "on_each_pair's_order": {"agree": 3, "disagree": 0}, "mean_difference": 0.693, "mean_absolute_difference_as_percent_of_the_mean_size": 6.4, "mean_absolute_difference_in_changes_between_members_as_percent_of_their_mean_size": 7.1}, "LDA against r²SCAN+rVV10": {"on_each_member's_sign": {"agree": 3, "disagree": 0}, "on_each_pair's_order": {"agree": 3, "disagree": 0}, "mean_difference": 0.223, "mean_absolute_difference_as_percent_of_the_mean_size": 2.1, "mean_absolute_difference_in_changes_between_members_as_percent_of_their_mean_size": 7.1}}}, {"quantity": "the wurtzite phase's e33, in C/m²", "methods_and_checks": ["DFT, for one domain at 0 K, from structures that the learned potential PET-MAD proposed. Each functional has its own relaxations. This quantity wasn't checked against measurements in GaN."], "members": [{"member": "Mg", "r²SCAN+rVV10": 0.81, "r²SCAN": 0.74, "PBEsol": 0.78, "LDA": 0.85}, {"member": "Ca", "r²SCAN+rVV10": 0.8, "r²SCAN": 0.73, "PBEsol": 0.77, "LDA": 0.84}, {"member": "Zn", "r²SCAN+rVV10": 0.74, "r²SCAN": 0.67, "PBEsol": 0.71, "LDA": 0.78}], "agreement": {"margin": 0.015, "all methods": {"on_each_member's_sign": {"agree": 3, "disagree": 0}, "on_each_pair's_order": {"agree": 2, "disagree": 0, "too_close_to_tell": 1}}, "r²SCAN against r²SCAN+rVV10": {"on_each_member's_sign": {"agree": 3, "disagree": 0}, "on_each_pair's_order": {"agree": 2, "disagree": 0, "too_close_to_tell": 1}, "mean_difference": -0.07, "mean_absolute_difference_as_percent_of_the_mean_size": 8.9, "mean_absolute_difference_in_changes_between_members_as_percent_of_their_mean_size": 0.0}, "PBEsol against r²SCAN+rVV10": {"on_each_member's_sign": {"agree": 3, "disagree": 0}, "on_each_pair's_order": {"agree": 2, "disagree": 0, "too_close_to_tell": 1}, "mean_difference": -0.03, "mean_absolute_difference_as_percent_of_the_mean_size": 3.8, "mean_absolute_difference_in_changes_between_members_as_percent_of_their_mean_size": 0.0}, "LDA against r²SCAN+rVV10": {"on_each_member's_sign": {"agree": 3, "disagree": 0}, "on_each_pair's_order": {"agree": 2, "disagree": 0, "too_close_to_tell": 1}, "mean_difference": 0.04, "mean_absolute_difference_as_percent_of_the_mean_size": 5.1, "mean_absolute_difference_in_changes_between_members_as_percent_of_their_mean_size": 0.0}}}, {"quantity": "the wurtzite phase's d33 with its plane clamped, in pm/V", "methods_and_checks": ["DFT, for one domain at 0 K, from structures that the learned potential PET-MAD proposed. Each functional has its own relaxations. This quantity wasn't checked against measurements in GaN."], "members": [{"member": "Mg", "r²SCAN+rVV10": 2.13, "r²SCAN": 1.97, "PBEsol": 2.18, "LDA": 2.22}, {"member": "Ca", "r²SCAN+rVV10": 2.32, "r²SCAN": 2.16, "PBEsol": 2.39, "LDA": 2.44}, {"member": "Zn", "r²SCAN+rVV10": 1.88, "r²SCAN": 1.72, "PBEsol": 1.91, "LDA": 1.95}], "agreement": {"margin": 0.05, "all methods": {"on_each_member's_sign": {"agree": 3, "disagree": 0}, "on_each_pair's_order": {"agree": 3, "disagree": 0}}, "r²SCAN against r²SCAN+rVV10": {"on_each_member's_sign": {"agree": 3, "disagree": 0}, "on_each_pair's_order": {"agree": 3, "disagree": 0}, "mean_difference": -0.16, "mean_absolute_difference_as_percent_of_the_mean_size": 7.6, "mean_absolute_difference_in_changes_between_members_as_percent_of_their_mean_size": 0.0}, "PBEsol against r²SCAN+rVV10": {"on_each_member's_sign": {"agree": 3, "disagree": 0}, "on_each_pair's_order": {"agree": 3, "disagree": 0}, "mean_difference": 0.05, "mean_absolute_difference_as_percent_of_the_mean_size": 2.4, "mean_absolute_difference_in_changes_between_members_as_percent_of_their_mean_size": 9.1}, "LDA against r²SCAN+rVV10": {"on_each_member's_sign": {"agree": 3, "disagree": 0}, "on_each_pair's_order": {"agree": 3, "disagree": 0}, "mean_difference": 0.0933, "mean_absolute_difference_as_percent_of_the_mean_size": 4.4, "mean_absolute_difference_in_changes_between_members_as_percent_of_their_mean_size": 11.4}}}, {"quantity": "the wurtzite phase's thickness coupling kt², in %", "methods_and_checks": ["DFT, for one domain at 0 K, from structures that the learned potential PET-MAD proposed. Each functional has its own relaxations. This quantity wasn't checked against measurements in GaN."], "members": [{"member": "Mg", "r²SCAN+rVV10": 1.8, "r²SCAN": 1.5, "PBEsol": 1.7, "LDA": 1.9}, {"member": "Ca", "r²SCAN+rVV10": 1.9, "r²SCAN": 1.6, "PBEsol": 1.8, "LDA": 2.0}, {"member": "Zn", "r²SCAN+rVV10": 1.4, "r²SCAN": 1.2, "PBEsol": 1.3, "LDA": 1.5}], "agreement": {"margin": 0.15, "all methods": {"on_each_member's_sign": {"agree": 3, "disagree": 0}, "on_each_pair's_order": {"agree": 2, "disagree": 0, "too_close_to_tell": 1}}, "r²SCAN against r²SCAN+rVV10": {"on_each_member's_sign": {"agree": 3, "disagree": 0}, "on_each_pair's_order": {"agree": 2, "disagree": 0, "too_close_to_tell": 1}, "mean_difference": -0.267, "mean_absolute_difference_as_percent_of_the_mean_size": 15.7, "mean_absolute_difference_in_changes_between_members_as_percent_of_their_mean_size": 20.0}, "PBEsol against r²SCAN+rVV10": {"on_each_member's_sign": {"agree": 3, "disagree": 0}, "on_each_pair's_order": {"agree": 2, "disagree": 0, "too_close_to_tell": 1}, "mean_difference": -0.1, "mean_absolute_difference_as_percent_of_the_mean_size": 5.9, "mean_absolute_difference_in_changes_between_members_as_percent_of_their_mean_size": 0.0}, "LDA against r²SCAN+rVV10": {"on_each_member's_sign": {"agree": 3, "disagree": 0}, "on_each_pair's_order": {"agree": 2, "disagree": 0, "too_close_to_tell": 1}, "mean_difference": 0.1, "mean_absolute_difference_as_percent_of_the_mean_size": 5.9, "mean_absolute_difference_in_changes_between_members_as_percent_of_their_mean_size": 0.0}}}, {"quantity": "the wurtzite phase's C33, in GPa", "methods_and_checks": ["DFT, for one domain at 0 K, from structures that the learned potential PET-MAD proposed. Each functional has its own relaxations. Against measurements, the stiffness of stress-free cells in r²SCAN+rVV10 had errors of −2 to +5% (5 values) in GaN."], "members": [{"member": "Mg", "r²SCAN+rVV10": 381.0, "r²SCAN": 376.0, "PBEsol": 359.0, "LDA": 384.0}, {"member": "Ca", "r²SCAN+rVV10": 343.0, "r²SCAN": 339.0, "PBEsol": 324.0, "LDA": 346.0}, {"member": "Zn", "r²SCAN+rVV10": 395.0, "r²SCAN": 390.0, "PBEsol": 373.0, "LDA": 400.0}], "agreement": {"margin": 1.5, "all methods": {"on_each_member's_sign": {"agree": 3, "disagree": 0}, "on_each_pair's_order": {"agree": 3, "disagree": 0}}, "r²SCAN against r²SCAN+rVV10": {"on_each_member's_sign": {"agree": 3, "disagree": 0}, "on_each_pair's_order": {"agree": 3, "disagree": 0}, "mean_difference": -4.67, "mean_absolute_difference_as_percent_of_the_mean_size": 1.3, "mean_absolute_difference_in_changes_between_members_as_percent_of_their_mean_size": 1.9}, "PBEsol against r²SCAN+rVV10": {"on_each_member's_sign": {"agree": 3, "disagree": 0}, "on_each_pair's_order": {"agree": 3, "disagree": 0}, "mean_difference": -21.0, "mean_absolute_difference_as_percent_of_the_mean_size": 5.6, "mean_absolute_difference_in_changes_between_members_as_percent_of_their_mean_size": 5.8}, "LDA against r²SCAN+rVV10": {"on_each_member's_sign": {"agree": 3, "disagree": 0}, "on_each_pair's_order": {"agree": 3, "disagree": 0}, "mean_difference": 3.67, "mean_absolute_difference_as_percent_of_the_mean_size": 1.0, "mean_absolute_difference_in_changes_between_members_as_percent_of_their_mean_size": 3.8}}}]}